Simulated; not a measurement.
{"formula": "SrAu2", "space_group": "Imma", "property": "Seebeck coefficient against doping and temperature", "of": {"carriers": "electrons"}, "method": {"name": "Boltzmann equation at a constant relaxation time, on HSE06's bands with spin–orbit coupling, as our own script fitted them to its levels and r²SCAN's", "program": "The DFT code and BoltzTraP2 26.3.1", "known_error": "In our tests on five undoped semimetals at 300 K, it had the wrong sign in two, and missed the measured coefficients by 8 to 79 μV/K, while it gave another, Fe₂VAl, a false gap of about 1 eV. In later tests with the DFT code on ScAs and WSi₂, whose bands overlap by over 1 eV, it had the right signs, and missed their small coefficients by up to 7 μV/K. Our only test on a doped crystal whose bands overlap by over 0.1 eV in r²SCAN was Cu₃SbSe₄, which is really a semiconductor, and there it missed measured coefficients by up to 370 μV/K."}, "notes": ["Each mass is that of one parabolic band with as many electrons and the same conductivity or Seebeck coefficient. Those are of the electrons alone, and count the undoped crystal's own among them.", "The values without an axis are for grains of all orientations side by side.", "While one sign of carrier conducts, the coefficient depends on how the relaxation time changes with energy, and not on its length. The second set of values has scattering in proportion to the density of states, which in doped crystals missed measurements by more, nearly always falling short, and sometimes had the wrong sign. Among undoped semimetals it had the measured sign in CoSi, NbP, NbAs, TaAs and ScAs, but on r²SCAN's bands not in Fe₂VAl.", "Doping only moves the Fermi level in the static crystal's bands, which is crude at 10²¹ per cm³. Phonon drag and polarons are left out, and whether the crystal can be so doped or so heated isn't calculated."], "caution": "Some of these results are doubtful; see the notes after them.", "values": {"seebeck_coefficient_microvolt_per_K": null}, "structure": {"cell": {"a": 4.761, "b": 7.549, "c": 8.247}, "sites": [["Sr", "4e", 0, 0.25, 0.0365], ["Au", "8h", 0, 0.0418, 0.6638]], "relaxed_in": "r²SCAN", "starting_structure": "a measured one from the Crystallography Open Database"}, "ground_state": {"method": "r²SCAN", "program": "dft", "energy_above_hull_meV_per_atom": 0, "magnetic_order": "none"}, "notes_on_the_results": {"notes": ["The fit to HSE06's levels misses by more than our check allows. The interpolation misses further points by about 18 meV, which is more than our check allows. So the figures are only a guide, and aren't counted as this crystal's values.", "The bands are r²SCAN's, corrected by a fit to HSE06's own levels at 72 k-points. Near the edges the fit misses a point that is left out of it by about 47 meV, on average.", "The bands have an overlap of 2.07 eV, against an overlap of 1.78 eV in r²SCAN with spin–orbit coupling. A narrow gap or an overlap can change much with the method, and these results with it. HSE06 was made self-consistent on a thin k-mesh, which can widen a narrow gap by about 0.05 eV.", "Within 0.3 eV of their bottom, the conduction bands have minima at a point near k = (0.25, 0, 1) (2 valleys) and at a point near k = (0.54, 0.09, 0.01) (4 valleys, 0.12 eV higher). Here k is in the reciprocal axes of the conventional cell. Valleys with a barrier of under 15 meV between them count as one.", "BoltzTraP2 interpolated the bands from 835 k-points that symmetry leaves distinct, and misses further points in and around the overlap by about 18 meV.", "If the real crystal has a gap, even HSE06 may leave it too narrow or closed, since the structure was relaxed without one, which can move the bonds that set it.", "The undoped crystal's own electrons and holes change the coefficient by 10 μV/K or more up to 10²¹ per cm³ at 300 K, up to 10²¹ at 600 K and up to 10²¹ at 900 K, and the second set's often at heavier doping and lower temperature too. Those values hang on the overlap, and on giving electrons and holes the same relaxation time.", "The undoped values hang on the overlap, and the coefficient above all on the assumption that electrons and holes have the same relaxation time. At 600 and 900 K the two sets disagree even in its sign, so the bands alone don't settle it.", "The highest power factor is sought among the dopings of 10¹⁷ to 10²¹ per cm³ that give the coefficient the carriers' own sign, and leave the Fermi level within 0.5 eV of the overlap. At 300 and 900 K it is still rising at one of those limits. At 300, 600 and 900 K its coefficient is under 100 μV/K in size, so the carriers' own conduction of heat would leave a poor thermoelectric."]}, "run_times": {"this_property": ["r²SCAN+SOC single point with band energies, 11 runs (6 atoms, 360 k-points): from 14 s (bands at 13 k-points) to 30 s (bands at 134 k-points) on 16 vCPUs (AMD EPYC), summing to 4.3 min.", "Gaussian-process model of a hybrid's correction to the bands, 5 runs: 1 to 2 s each on 4 vCPUs (AMD EPYC), summing to 9 s.", "HSE06+SOC single point with band energies, 4 runs (6 atoms, 32 k-points, light settings): from 3.7 min (bands at 14 k-points) to 4.3 min (bands at 18 k-points) on 16 vCPUs (AMD EPYC), summing to 16 min.", "BoltzTraP2, band interpolation and Boltzmann transport (6 atoms, 7 bands, 835 irreducible k-points): 33 s on 4 vCPUs (AMD EPYC).", "BoltzTraP2, band interpolation and search for valleys (6 atoms, 7 bands, 835 irreducible k-points): 27 s on 4 vCPUs (AMD EPYC).", "Together these used 5.4 vCPU-hours."]}}